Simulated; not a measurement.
{"formula": "NaZr2AsTe2", "space_group": "R-3m", "property": "phonon-limited electrical resistivity", "method": {"name": "An attempt at harmonic phonons and their coupling to the electrons by linear response in r²SCAN, without spin–orbit coupling, and then at the Boltzmann equation, whose result our own script scales to the converged plasma energy", "program": "dft", "known_error": "In our tests, several metals that have been made had an imaginary phonon in PBEsol, and of the 48 that didn't, three had one in r²SCAN."}, "notes": ["The second relaxation and the linear response have no dispersion forces."], "caution": "Some of these results are doubtful; see the notes after them.", "structure": {"cell": {"a": 4.007, "c": 32.237}, "sites": [["Na", "3a", 0, 0, 0], ["Zr", "6c", 0, 0, 0.1235], ["As", "3b", 0, 0, 0.5], ["Te", "6c", 0, 0, 0.2672]], "relaxed_in": "r²SCAN+rVV10", "starting_structure": "a calculated one from the Open Quantum Materials Database"}, "values": {"resistivity_300K_microohm_cm": null}, "ground_state": {"method": "r²SCAN+rVV10", "program": "dft", "energy_above_hull_meV_per_atom": 0, "magnetic_order": "none"}, "notes_on_the_results": {"notes": ["No value is given. Its phonons are real at the calculated wavevectors but come out imaginary between them, as they do in a crystal that is nearly unstable, or on a mesh that is too coarse. There were 3 runs, in which the phonons' mesh, the k-points and the Fermi surface's mesh stood for supercells of the following widths. At 14, 29 and 86 Å, the softest phonons depended much on their interpolation, and λ was 1.46. At 16, 32 and 95 Å, some phonons came out imaginary between the calculated wavevectors, and λ was 0.59. At 20, 39 and 117 Å, some phonons came out imaginary between the calculated wavevectors, and λ was 0.69. No larger mesh was tried, by our limits on a calculation's memory and time.", "The run's numbers follow all the same. They may be far off.", "The DFT code relaxed the crystal again in r²SCAN, where its volume is 1.5% larger. Linear response gave its harmonic phonons and their coupling to the electrons, on a mesh that stands for a supercell 20 Å wide. The electrons' smearing of 0.4 eV, with which the phonons were calculated, can hide a weak charge-density wave. For the sums over the Fermi surface, the phonons and their coupling were interpolated onto a much denser mesh.", "By the Boltzmann equation, phonons give a perfect crystal 113 μΩ cm at 300 K, as the inverse of its mean conductivity. It is 77.9 in the plane of a and b, and 1126 along c.", "Carriers, in r²SCAN: a plasma energy of 3.05 eV, 0.33 states per eV per atom at the Fermi level, and a root mean square speed of 0.53 × 10⁶ m/s. The plasma energy is a root mean square over directions. It is 3.69 in the plane of a and b, and 0.857 along c. The density of states is averaged over much less than 0.1 eV, and a mean over that range differs from it.", "Scattering: λ = 0.69, and λ_tr = 0.98 with each collision counted by how much it turns the current. Half of λ_tr comes from phonons under 9.1 meV. The lifetime, by Drude's formula, is 4.65 fs.", "In μΩ cm, the resistivity is 1207 λ_tr over the square of the plasma energy in eV, times 0.98 for how fully 300 K excites the phonons, and times 0.91 for the rest: the current favours the states that scatter least, and the bands change within kT of the Fermi level. With only the temperature and the phonons' excitation changed, as in Ziman's formula, it rises by 0.347% per K at 300 K, and falls to 22.8 μΩ cm at 77 K, where that formula errs high. Half of the resistivity at 77 K comes from phonons under 8.4 meV.", "The mean free path, weighted by the current, is 2.80 nm. That is so short that a real crystal's resistivity would begin to saturate, below this value. A square wire 8 nm wide along the best of three directions at right angles would have 95.1 μΩ cm, if its walls scatter every electron diffusely. Wires in other directions may differ: in our two tests on cubic metals, they gave up to 7% more in NiAl, and about twice as much in ReO₃.", "By Drude's formula, the resistivity is scaled from the plasma energy on the Fermi surface's mesh to the converged one. The mean free path isn't scaled, and its change with the mesh isn't given. With an eighth of the points on the mesh for the Fermi surface, the resistivity comes out 3% lower, and changes by up to 4% along single directions, and the wire's differs by 2%. The density of states on the mesh for the Fermi surface is 3% above the converged one, so λ is probably about as much too high. The figure that is given for the states at the Fermi level is the converged one, and not the mesh's. These numbers are from the run at 20, 39 and 117 Å. At q = (0, 0, 1.5) and q = (0.5, 0, 0.5) in the reciprocal axes of the cell that is given, where a distortion would double the primitive cell, the phonons are merely interpolated, so an instability there could be missed. The usual correction of the interpolated phonons, from a finer mesh of k-points, couldn't be had, so they are interpolated plainly, which can put λ a fifth or more off."]}, "run_times": {"this_property": ["r²SCAN single point, 2 runs (6 atoms): 4 s (100 k-points) and 12 s (722 k-points) on 4 vCPUs.", "r²SCAN relaxation (6 atoms, 338 k-points, 6 steps): 19 s on 4 vCPUs (Intel Xeon).", "r²SCAN DFPT electron–phonon coupling with its ground state, Boltzmann resistivity and Eliashberg equations, 3 runs (6 atoms): from 4.6 min (128 k-points, 16-point q-mesh, 3,456-point fine k- and q-mesh) to 36 min (200 k-points, 25-point q-mesh, 5,400-point fine k- and q-mesh) on 60 vCPUs (Intel Xeon), summing to 57 min.", "Together these used 57 vCPU-hours."]}}